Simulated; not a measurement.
{"material": "amorphous SiO₂/largely crystalline HfO₂ with an oxide layer of 75% Al and 25% Sc", "family": "dipole layers between amorphous silica and largely crystalline hafnia", "design": {"dopant": "Sc", "codopant": "Al", "share": 75}, "added_cations_1e14_per_cm2": {"Al": 5.44, "Sc": 1.81}, "method": "Learned potentials made this structure. NEP89 quenched the two films, and PET-MAD relaxed them, and then, with every mass set to 25 u, melted the middle of the stack at 5000 K, held it at 3200 K for 4.5 ps, cooled it to 1400 K in 9 ps and then to 100 K, and relaxed it. r²SCAN at 500 eV (PAW, Γ point, dipole correction) then relaxed it for up to 12 steps, towards 0.12 eV/Å. Atoms tagged 0 stayed where the potentials put them, and those tagged 2 moved as one body. The undoped stacks' and crystalline oxides' values were calculated beforehand in the DFT code, with the same PAW files. A threshold shift is the vacuum step of a blank, which is the same stack with a layer of HfO₂, less this stack's.", "check_against_measurements": "This method missed its check: for six elements, differences between mean shifts were 0.32 V off, where 0.25 was allowed and predicting no change gives 0.44. That supports a large change's direction, and not its size. The other quantities are unchecked. Measured with Al alone, in other stacks: +40 mV for each 10¹⁴/cm² (Suarez-Segovia et al., IEEE Electron Device Letters), and +0.12 V for 0.56 nm of its oxide (Zheng et al., IEEE Transactions on Electron Devices, 2022). Measured with Sc alone, in other stacks: −0.05 V for a whole film of its oxide, with fixed charge taken out (Adachi et al., ECS Transactions 11(4), 157, 2007).", "limits": "There is no silicon channel, gate metal or fixed charge, and the layer was put at the interface by hand. The potentials have no explicit long-range electrostatics. PET-MAD's energies favour large dipoles more than r²SCAN's do, so it probably exaggerates differences between layers. The slab's free faces can set its gap. The melt's height is fixed by an assumed volume for each oxide, which the added thickness mostly repeats.", "note": "This is one small glass. Its step scatters from glass to glass by 0.6 to 1.2 V, depending on the layer, so only the mean of many is a prediction. A state's shares are as the DFT code divides it among the atoms, and another division would give other shares.", "zero_of_the_shifts": "The blank only adds HfO₂ to HfO₂, which should shift nothing, yet its vacuum step lies 0.26 ± 0.05 V from that of the stack with no layer, for an unknown cause. So the zero of these shifts is unsure by about that much, and those from the blank were mostly more negative than the measured ones.", "threshold_shift_of_all_cells_V": {"mean": 0.098, "standard_error": 0.076, "cells": 128, "mean_from_the_stack_with_no_layer": 0.363}, "r2SCAN": {"vacuum_step_hafnia_less_silica_eV": -0.499, "slab_gap_eV": 3.861, "highest_filled_state_shares": {"O": 0.96, "Si": 0.0, "Hf": 0.04, "Sc": 0.0, "Al": 0.0}, "lowest_empty_state_shares": {"O": 0.32, "Si": 0.01, "Hf": 0.28, "Sc": 0.38, "Al": 0.01}, "threshold_shift_V": -0.467, "largest_force_left_eV_per_angstrom": 0.109, "dopants": {"Al": {"effective_coordination_number": 4.26, "oxygen_bond_angstrom": 1.786, "share_of_its_oxygens_on_Si": 0.46, "share_of_its_oxygens_on_Hf": 0.67}, "Sc": {"effective_coordination_number": 4.79, "oxygen_bond_angstrom": 2.077, "share_of_its_oxygens_on_Si": 0.7, "share_of_its_oxygens_on_Hf": 0.5}}, "Si_O_Si_bridges": 39, "oxygens_on_one_Si": 18, "O_O_bonds": 0}, "HSE06_on_that_structure": {"vacuum_step_hafnia_less_silica_eV": -0.568, "slab_gap_eV": 5.017}, "structure_from_the_learned_potentials": {"cell_angstrom": [10.5, 10.5, 28.0], "elements": "O Si Si Si O O O Si O O O O O O O Si O O Si Si O O Si O O Si O O Si O Si O Si O Si O O O Si O O O O O Si Si O O O Si O O O O Si O O Si O O O O O Si O Si O Si Si Si O O O O Hf O O O Hf Hf O Hf O Hf Hf O O Hf O O O O Hf O O O O Hf Hf O O O Hf O O Hf O O O O Hf O Hf Hf O O Hf Hf Hf O O O O O O O O O Hf O O Hf Hf Hf Hf O O O O Hf O O O O Sc Al Al O O Al O O O Al O O O Sc Al O O O Al O", "tags": "00010101100101010011101101110001011110000001000010010101011110101100010112121211111222221212111212222222112122211212121121221211112122121122211111111111111111111111", "positions_angstrom": [[7.743, 0.365, 5.351], [9.655, 6.299, 7.97], [7.18, 1.645, 6.226], [8.246, 5.373, 10.424], [1.966, 5.513, 5.553], [2.762, 4.025, 9.454], [10.245, 7.582, 7.185], [2.051, 9.081, 10.083], [0.817, 10.087, 10.462], [6.762, 8.245, 5.157], [7.498, 1.3, 7.804], [9.674, 1.561, 10.452], [8.402, 5.485, 7.319], [4.873, 0.879, 11.981], [0.429, 5.288, 7.892], [8.79, 2.601, 11.331], [3.124, 0.401, 6.578], [3.268, 7.054, 7.316], [9.268, 7.209, 12.559], [2.152, 3.601, 10.869], [6.654, 5.542, 10.544], [9.973, 4.476, 5.6], [5.521, 6.686, 10.75], [6.325, 8.054, 10.89], [5.882, 6.712, 7.144], [6.125, 4.302, 16.005], [8.922, 8.349, 11.462], [7.427, 10.086, 9.893], [1.796, 0.036, 7.448], [5.55, 1.588, 6.027], [4.544, 6.226, 7.902], [1.777, 7.556, 10.477], [3.195, 3.532, 7.994], [9.063, 6.418, 9.481], [2.264, 0.853, 14.632], [8.595, 3.824, 10.256], [0.799, 1.534, 14.632], [1.057, 1.199, 8.342], [6.973, 10.341, 8.353], [4.412, 6.795, 5.017], [4.245, 4.676, 7.52], [9.366, 8.758, 5.166], [4.045, 2.17, 8.103], [4.489, 6.595, 12.0], [7.913, 9.271, 5.746], [8.308, 4.665, 5.922], [7.144, 5.593, 5.118], [2.264, 9.379, 8.493], [0.961, 4.71, 11.148], [2.872, 6.86, 5.738], [5.365, 10.351, 7.995], [4.573, 6.571, 9.464], [7.734, 9.245, 7.395], [3.334, 9.53, 10.978], [6.051, 6.814, 5.532], [1.665, 2.081, 10.797], [7.751, 3.126, 5.896], [7.488, 9.117, 11.208], [9.564, 3.215, 12.688], [4.411, 9.12, 13.394], [8.351, 7.378, 13.843], [1.903, 3.441, 6.982], [8.854, 5.698, 11.93], [0.908, 4.65, 6.459], [0.312, 6.66, 12.84], [3.802, 10.257, 12.345], [0.64, 10.018, 6.476], [0.274, 8.526, 5.985], [4.538, 0.976, 7.145], [0.651, 1.113, 9.962], [1.712, 7.989, 5.348], [7.419, 2.063, 11.891], [6.145, 0.868, 14.489], [2.157, 5.911, 21.161], [7.094, 2.578, 18.722], [10.13, 2.416, 20.955], [7.599, 1.241, 17.149], [2.158, 9.412, 21.164], [0.423, 2.45, 18.716], [2.207, 6.285, 18.417], [3.657, 4.79, 18.267], [9.659, 5.548, 18.827], [5.73, 7.388, 14.689], [3.623, 9.41, 22.562], [6.288, 0.668, 21.46], [7.403, 2.419, 21.162], [4.875, 5.917, 20.977], [6.288, 7.665, 21.46], [9.691, 5.207, 15.091], [4.918, 0.664, 22.934], [2.463, 4.446, 15.93], [7.733, 4.168, 22.978], [8.95, 7.038, 15.767], [8.881, 3.634, 18.731], [3.779, 7.294, 18.869], [7.4, 9.417, 21.165], [8.732, 9.739, 18.428], [3.623, 2.41, 22.562], [8.88, 2.416, 22.542], [10.172, 7.666, 22.909], [7.732, 0.668, 22.977], [10.128, 5.915, 20.954], [3.622, 5.911, 22.559], [4.875, 9.416, 20.978], [2.258, 2.231, 18.02], [3.526, 3.181, 17.004], [2.475, 7.66, 22.978], [6.362, 0.776, 19.345], [2.475, 4.161, 22.977], [4.918, 7.662, 22.935], [1.043, 0.661, 21.442], [10.149, 2.167, 16.88], [9.308, 0.196, 16.566], [1.043, 4.161, 21.44], [0.566, 0.568, 19.37], [2.475, 0.66, 22.983], [5.297, 6.027, 18.762], [8.88, 5.915, 22.542], [9.965, 2.952, 14.875], [8.725, 1.35, 14.863], [10.173, 4.162, 22.91], [4.959, 4.271, 14.909], [10.17, 0.665, 22.91], [4.918, 4.164, 22.936], [2.344, 7.242, 16.618], [4.876, 2.418, 20.979], [0.236, 7.77, 15.355], [6.238, 4.233, 19.368], [1.237, 5.896, 15.272], [6.178, 5.595, 16.934], [2.158, 2.409, 21.164], [6.365, 9.207, 14.874], [1.042, 7.662, 21.44], [8.879, 9.415, 22.542], [6.749, 9.486, 18.498], [7.402, 5.916, 21.163], [7.49, 3.598, 15.422], [0.441, 5.67, 17.284], [7.733, 7.665, 22.977], [6.288, 4.166, 21.46], [10.128, 9.415, 20.955], [0.944, 4.372, 19.339], [5.839, 9.428, 16.769], [8.26, 9.13, 15.723], [3.225, 3.862, 14.026], [10.414, 4.8, 12.581], [6.413, 0.96, 12.706], [1.077, 4.238, 13.866], [2.367, 9.999, 15.476], [4.365, 7.333, 13.643], [0.71, 7.648, 19.27], [2.82, 6.443, 13.884], [0.388, 9.59, 17.277], [7.133, 1.852, 15.538], [7.144, 9.841, 12.62], [3.287, 2.057, 15.135], [8.569, 6.739, 17.708], [2.278, 6.277, 11.813], [1.5, 8.736, 16.233], [6.413, 7.686, 19.302], [3.19, 4.044, 12.026], [5.686, 2.966, 17.041], [10.427, 9.375, 19.066], [2.563, 0.492, 13.083]]}, "structure_after_r2SCAN": {"cell_angstrom": [10.5, 10.5, 28.0], "elements": "O Si Si Si O O O Si O O O O O O O Si O O Si Si O O Si O O Si O O Si O Si O Si O Si O O O Si O O O O O Si Si O O O Si O O O O Si O O Si O O O O O Si O Si O Si Si Si O O O O Hf O O O Hf Hf O Hf O Hf Hf O O Hf O O O O Hf O O O O Hf Hf O O O Hf O O Hf O O O O Hf O Hf Hf O O Hf Hf Hf O O O O O O O O O Hf O O Hf Hf Hf Hf O O O O Hf O O O O Sc Al Al O O Al O O O Al O O O Sc Al O O O Al O", "tags": "00010101100101010011101101110001011110000001000010010101011110101100010112121211111222221212111212222222112122211212121121221211112122121122211111111111111111111111", "positions_angstrom": [[7.743, 0.365, 5.351], [9.655, 6.299, 7.97], [7.18, 1.645, 6.226], [8.25, 5.469, 10.412], [1.966, 5.513, 5.553], [2.777, 4.063, 9.431], [10.245, 7.582, 7.185], [2.058, 9.17, 10.091], [0.812, 10.154, 10.477], [6.762, 8.245, 5.157], [7.498, 1.3, 7.804], [9.665, 1.634, 10.384], [8.402, 5.485, 7.319], [4.928, 1.021, 11.845], [0.429, 5.288, 7.892], [8.838, 2.715, 11.268], [3.124, 0.401, 6.578], [3.268, 7.054, 7.316], [9.268, 7.317, 12.602], [2.143, 3.686, 10.839], [6.655, 5.578, 10.531], [9.973, 4.476, 5.6], [5.546, 6.743, 10.741], [6.377, 8.096, 10.881], [5.882, 6.712, 7.144], [5.951, 4.658, 15.98], [8.945, 8.452, 11.492], [7.447, 10.13, 9.883], [1.796, 0.036, 7.448], [5.55, 1.588, 6.027], [4.544, 6.226, 7.902], [1.826, 7.648, 10.495], [3.195, 3.532, 7.994], [9.05, 6.514, 9.456], [2.348, 1.036, 14.613], [8.668, 3.947, 10.196], [0.858, 1.666, 14.629], [1.057, 1.199, 8.342], [6.973, 10.341, 8.353], [4.412, 6.795, 5.017], [4.245, 4.676, 7.52], [9.366, 8.758, 5.166], [4.045, 2.17, 8.103], [4.535, 6.689, 12.002], [7.913, 9.271, 5.746], [8.308, 4.665, 5.922], [7.144, 5.593, 5.118], [2.264, 9.379, 8.493], [0.982, 4.837, 11.046], [2.872, 6.86, 5.738], [5.365, 10.351, 7.995], [4.589, 6.609, 9.459], [7.734, 9.245, 7.395], [3.335, 9.708, 10.923], [6.051, 6.814, 5.532], [1.639, 2.17, 10.782], [7.751, 3.126, 5.896], [7.51, 9.19, 11.211], [9.64, 3.332, 12.583], [4.428, 9.3, 13.294], [8.368, 7.477, 13.893], [1.903, 3.441, 6.982], [8.843, 5.824, 11.914], [0.908, 4.65, 6.459], [0.318, 6.764, 12.823], [3.836, 10.445, 12.269], [0.64, 10.018, 6.476], [0.274, 8.526, 5.985], [4.538, 0.976, 7.145], [0.649, 1.171, 9.954], [1.712, 7.989, 5.348], [7.449, 2.211, 11.803], [6.197, 1.104, 14.38], [2.075, 6.382, 21.047], [7.0, 3.017, 18.595], [10.048, 2.887, 20.84], [7.573, 1.668, 17.014], [2.076, 9.883, 21.05], [0.346, 2.89, 18.625], [2.072, 6.66, 18.322], [3.557, 5.213, 18.129], [9.487, 5.988, 18.77], [5.735, 7.638, 14.658], [3.541, 9.881, 22.447], [6.206, 1.138, 21.345], [7.321, 2.89, 21.048], [4.793, 6.388, 20.863], [6.206, 8.136, 21.346], [9.74, 5.366, 15.0], [4.836, 1.135, 22.82], [2.103, 4.586, 15.898], [7.652, 4.638, 22.864], [9.042, 7.276, 15.832], [8.806, 4.06, 18.592], [3.609, 7.688, 18.79], [7.318, 9.888, 21.05], [8.697, 10.152, 18.32], [3.541, 2.881, 22.447], [8.798, 2.886, 22.428], [10.09, 8.137, 22.795], [7.65, 1.139, 22.863], [10.047, 6.386, 20.84], [3.54, 6.382, 22.445], [4.793, 9.887, 20.864], [2.211, 2.634, 18.057], [3.426, 3.555, 16.97], [2.393, 8.131, 22.864], [6.314, 1.221, 19.235], [2.393, 4.632, 22.863], [4.837, 8.133, 22.82], [0.962, 1.132, 21.328], [10.159, 2.523, 16.792], [9.272, 0.53, 16.448], [0.961, 4.631, 21.325], [0.478, 1.006, 19.246], [2.393, 1.131, 22.868], [5.18, 6.466, 18.658], [8.798, 6.385, 22.428], [10.135, 3.21, 14.823], [8.754, 1.736, 14.76], [10.092, 4.633, 22.796], [4.637, 4.652, 15.057], [10.089, 1.136, 22.796], [4.837, 4.635, 22.821], [2.29, 7.469, 16.475], [4.794, 2.888, 20.864], [0.249, 8.101, 15.168], [6.187, 4.705, 19.273], [1.211, 6.198, 15.081], [6.094, 5.972, 16.867], [2.076, 2.88, 21.049], [6.402, 9.445, 14.826], [0.961, 8.133, 21.325], [8.797, 9.886, 22.428], [6.71, 9.913, 18.436], [7.32, 6.387, 21.048], [7.21, 3.959, 15.241], [0.127, 6.288, 17.124], [7.651, 8.136, 22.862], [6.206, 4.637, 21.346], [10.046, 9.886, 20.84], [0.845, 4.88, 19.173], [5.871, 9.776, 16.691], [8.312, 9.415, 15.621], [3.13, 3.98, 13.983], [10.418, 4.934, 12.456], [6.446, 1.109, 12.607], [1.123, 4.429, 13.687], [2.5, 10.185, 15.441], [4.389, 7.536, 13.6], [0.643, 8.113, 19.173], [2.823, 6.67, 13.798], [0.364, 9.929, 17.14], [7.149, 2.203, 15.361], [7.152, 9.972, 12.582], [3.316, 2.272, 15.134], [8.356, 7.181, 17.717], [2.345, 6.353, 11.784], [1.471, 9.006, 16.125], [6.27, 8.137, 19.212], [3.198, 4.146, 11.977], [5.558, 3.375, 17.072], [10.39, 9.811, 18.951], [2.655, 0.734, 13.05]]}, "run_times": ["melt and quench of 2 cells with the learned potential PET-MAD, 64 runs (164 atoms): 2,439 to 7,395 s each on 4 vCPUs (AMD EPYC, Intel Xeon).", "r²SCAN relaxation, 128 runs (164 atoms): 96 to 941 s each on 16 vCPUs (AMD EPYC, Intel Xeon).", "HSE06 single point, 4 runs (164 atoms): 360 to 808 s each on 16 vCPUs (AMD EPYC, Intel Xeon)."]}